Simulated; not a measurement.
{"formula": "Zr4AuSnC2", "space_group": "P-6m2", "property": "Mössbauer parameters", "of": {"nucleus": "197Au"}, "method": {"name": "r²SCAN", "program": "dft", "known_error": "Those of linear gold(I) were 11 to 38% too small, and those of square-planar gold(III) up to 1.9 mm/s off, most of all where the measured one is near zero. These runs use the DFT code's usual PAW data, as the ground state did."}, "notes": ["The hyperfine field rests on the calculated magnetic order, leaves out its orbital and dipolar parts, which can be as large, and isn't given as a value. It has hardly been tested at this nucleus, and may be several times off.", "Spin–orbit coupling is left out, which can move the gradients at and beside Au and Sn. In our tests it moved some heavy elements' by next to nothing, and Bi's in Bi₂Se₃ by over half.", "The gradients are those of the magnetic state, whose order, uneven filling of the orbitals or slight distortion can give a site a gradient or an asymmetry that the structure's symmetry forbids.", "The line was fitted to shifts from −1.47 to +2.45 mm/s, so one outside that range may be further off."], "caution": "The crystal's structure or ground state is in some doubt; see the notes after the results.", "structure": {"cell": {"a": 3.358, "c": 14.385}, "sites": [["Zr", "2g", 0, 0, 0.3314], ["Zr", "2h", "1/3", "2/3", 0.1554], ["Au", "1a", 0, 0, 0], ["Sn", "1d", "1/3", "2/3", 0.5], ["C", "2i", "2/3", "1/3", 0.2443]], "relaxed_in": "r²SCAN", "starting_structure": "a calculated one from the Open Quantum Materials Database"}, "values": {"sites": {"Au": {"isomer_shift_mm_per_s": null, "quadrupole_splitting_mm_per_s": -3.26, "Vzz_1e21_V_per_m2": -30.8, "asymmetry": 0, "Vzz_axis": "along c", "contact_hyperfine_field_T": null}}}, "ground_state": {"method": "r²SCAN", "program": "dft", "energy_above_hull_meV_per_atom": 44, "magnetic_order": "ferromagnetic", "kind_of_order_is_decided_in_this_method": false}, "notes_on_the_results": {"notes": ["The parameters are for atoms at rest. Velocities are for the γ ray of 77.3 keV. The splitting has the sign of eQVzz, for the ground level's tabulated quadrupole moment Q of +547 mb (Stone, IAEA, INDC(NDS)-0833, 2021).", "At Au the isomer shift comes out as +6.34 mm/s.", "At Au the calculation gives a contact hyperfine field of −19.2 T, counted as positive along the crystal's net spin moment.", "By Löwdin's projections in the DFT code, Au's d orbitals hold 9.60 electrons, and dxy + dx²−y² − (dxz + dyz)/2 − dz² is +0.07, with z along the axis of Vzz. These counts move charge from anions to cations, so they compare only between sites with like neighbours, and to about 0.03 electron. A positive imbalance makes Vzz more positive, but uneven p orbitals, which aren't counted, often outweigh it.", "The isomer shift is against a source in Pt, from the density at the nucleus by a straight line that is fitted to the measured shifts of 12 sites. It misses those by nearly a fifth of their range, so the shift isn't given as a value.", "The remaining notes are on the crystal's structure and ground state.", "The magnetic order is undecided, since a rougher run with opposed spins, which are slight within the atomic spheres, ended near or below parallel spins and wasn't followed up. DFT often gives a metal weak moments that the real one lacks, so this one's may not be real."]}, "run_times": {"this_property": ["r²SCAN single point with electric field gradients (8 atoms, 3,456 k-points, spin-polarised): 4.0 min on 4 vCPUs (Intel Xeon).", "r²SCAN single point with electric field gradients on a coarser k-mesh as a check (8 atoms, 1,805 k-points, spin-polarised): 2.3 min on 4 vCPUs (Intel Xeon).", "r²SCAN single point (8 atoms, 900 k-points, spin-polarised): 88 s on 4 vCPUs (AMD EPYC).", "Together these used 31 vCPU-minutes."]}}